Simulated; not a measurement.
{"step": "(EtCp)* → cyclo[C(CH2CH2)CHCHCHCH]* + H*", "abbreviations": {"EtCp": "ethylcyclopentadienyl, C7H9"}, "face": "Mo(110)", "about": "Part of a network of reactions for the thermal atomic layer deposition of Mo on itself. The slab was cut from the crystal at rev-vdW-DF2's lattice (a = 3.149 Å), and is 6.7 Å thick, with its lowest 50% of atoms held. In rev-vdW-DF2's tests of this slab with Cl, CO and an adatom, a finer k-mesh than the energies' moved an energy of adsorption by up to 0.03 eV (1.5%), a wider cell (where the site was the same) by 0.02 eV (0.8%), and more held layers by 0.02 eV (0.9%), where the percentages are of those energies' mean size. ", "method": "Plane-wave PAW DFT in our DFT code. rev-vdW-DF2 made the structures and vibrations, from starts that learned potentials proposed, and r²SCAN+rVV10, optB88-vdW and RPBE are single points on those structures. optB88-vdW is close kin to rev-vdW-DF2, so their agreement shows little, and RPBE has no dispersion, so it binds large fragments too weakly. A star marks what is adsorbed. Each fragment is alone in its cell on a clean face, where a film that grows is crowded and rough. Energies are electronic, with no zero-point energy unless they say so. The slab is Mo64, with its lowest 32 atoms held, in a cell of 1.12 nm² by 25 Å, with a dipole correction. Its k-mesh is 2×2 shifted for structures and 3×3 for energies, which are extrapolated from a Gaussian smearing of 0.2 eV. Each energy had a search for lower electronic states. rev-vdW-DF2's also tested for a magnet, and the other methods have spin only where it found one. Wavenumbers are with the slab held still, so by the reduced mass the stretch of a bond to one of its atoms is too low, by up to about half where that atom is much the lighter. Reactants and products are each at their lowest found, and apart, from runs that aren't among those timed here. Atoms count as bonded within 1.22 times the sum of their covalent radii plus 0.1 Å, and hollows of different stacking aren't told apart.", "search": "The learned potential PET-MAD began 18 scans and 40 guesses with the bonds half made, and refined the lowest, which it also tried at 24 other places. Another learned potential climbed from 32 copies of the lowest tops. DFT tried 3 of the lowest paths, and a lower one may exist. Moves between sites and conformers are taken to be faster than the step. One calculator jumped between all these structures, which is the likely cause of any warning on its trajectory's energy.", "known_errors": ["Against 15 barriers of small molecules on Ru, Rh, Ir and NiAl, derived from measurements (three are those of functionals that match molecular beams, one of them RPBE), the mean absolute error was 0.41 eV (46% of the mean size) in rev-vdW-DF2, 0.50 (55%) in r²SCAN+rVV10, 0.35 (39%) in optB88-vdW and 0.16 (18%) in RPBE. On average rev-vdW-DF2 put the 7 from the gas 0.56 eV (77%) too low, the 5 splittings on the surface 0.29 eV (31%) too low and the 3 recombinations 0.28 eV (22%) too high. In rev-vdW-DF2, 29 differences between them of over 0.2 eV (0.87 on average) were 58% off, and 86% had the right sign. So rev-vdW-DF2 missed our pass mark (0.2 eV and 25%, with differences under 50% off and 85% right in sign). RPBE met it. Trends between faces are barely tested. No measured case had a halogen, a precursor or a large ligand, or was on Mo or a silicide.", "A random 162 steps were searched again on PET-MAD alone, about three times as hard and from another seed. In rev-vdW-DF2 its top was over 0.1 eV lower (about 14% of a typical barrier) in 24, and that much higher in 11. Only 10 of the lower ones were converged saddles that lead to the products, and those were at most 0.5 eV lower.", "As a test of the program alone, VASP made r²SCAN+rVV10 single points on the same structures for 1099 steps of smaller fragments without spin. Its barriers differed from our DFT code's by a mean 0.004 eV (0.6% of their mean size), and by at most 0.03."], "outcome": "The top is a saddle that was converged on DFT's forces, with a negative curvature along its mode. DFT relaxations from its two sides gave the structures before and after it. Those could stop at 0.05 eV/Å, so either may be a shelf and no true minimum.", "top_above_the_reactants_eV": {"rev-vdW-DF2": 0.66, "r²SCAN+rVV10": 0.68, "optB88-vdW": 0.73, "RPBE": 0.99, "range": "0.33 eV, 43% of their mean size (0.07 eV without RPBE)"}, "reaction_energy_eV": {"rev-vdW-DF2": -0.56, "r²SCAN+rVV10": -0.67, "optB88-vdW": -0.47, "RPBE": -0.12, "range": "0.55 eV, 121% of their mean size (0.20 eV without RPBE)", "signs": "agree"}, "rates": {"about": "By transition-state theory, at kT/h over the highest in free energy of the top and the two sides, with no tunnelling, diffusion or count of equivalent paths. Where two fragments meet, a constant is per site, and is to be multiplied by both coverages. The adsorbate's atoms vibrate harmonically on a rigid slab, with imaginary modes and those under 50 cm⁻¹ raised to that, which understates the entropy of what is loosely bound.", "°C": [200, 300, 400], "forward": {"rev-vdW-DF2_zero_point_change_to_the_top_eV": -0.19, "rev-vdW-DF2_prefactor_over_the_top_at_300_°C_per_s": "9.7e+11", "log10_rate_constant_per_s": {"rev-vdW-DF2": [6.9, 7.8, 8.5], "r²SCAN+rVV10": [6.7, 7.6, 8.3], "optB88-vdW": [6.2, 7.2, 8.0], "RPBE": [3.4, 4.9, 6.0], "range": [3.5, 2.9, 2.5], "range_without_RPBE": [0.7, 0.6, 0.5]}}, "backward": {"rev-vdW-DF2_zero_point_change_to_the_top_eV": -0.02, "rev-vdW-DF2_prefactor_over_the_top_at_300_°C_per_s": "2.2e+13", "log10_rate_constant_per_s": {"rev-vdW-DF2": [0.4, 2.8, 4.4], "r²SCAN+rVV10": [-0.9, 1.6, 3.4], "optB88-vdW": [0.7, 3.0, 4.6], "RPBE": [1.6, 3.7, 5.2], "range": [2.5, 2.1, 1.8], "range_without_RPBE": [1.6, 1.4, 1.2]}}}, "in_rev-vdW-DF2": {"apart": {"(EtCp)*": "C to 1 Mo; C to 2 Mo (×4)", "cyclo[C(CH2CH2)CHCHCHCH]*": "C to 2 Mo (×5); H to 1 Mo; C to 1 Mo", "H*": "H to 3 Mo"}, "along_the_path": {"before": {"eV_against_the_top_on_the_structures_mesh": -0.62, "parting_C1–H3_Å": 1.12, "bonded": "C to 1 Mo (×2); C to 3 Mo; C to 2 Mo (×2)"}, "top": {"eV_against_the_top_on_the_structures_mesh": 0.0, "parting_C1–H3_Å": 1.56, "bonded": "C to 1 Mo (×3); H to 2 Mo; C to 2 Mo (×3)"}, "after": {"eV_against_the_top_on_the_structures_mesh": -1.12, "parting_C1–H3_Å": 3.0, "bonded": "C to 2 Mo (×5); H to 1 Mo; H to 3 Mo; C to 1 Mo"}}, "at_the_top": {"bonds_to_the_slab_Å": {"C1–Mo(s)": [2.39], "H3–Mo(s)": [1.83, 2.13], "C8–Mo(s)": [2.19], "C9–Mo(s)": [2.42, 2.57], "C11–Mo(s)": [2.21], "C13–Mo(s)": [2.45, 2.56], "C15–Mo(s)": [2.47, 2.55]}, "own_bonds_Å": {"C1–C5": 1.52, "C5–C8": 1.51, "C8–C9": 1.46, "C9–C11": 1.47, "C11–C13": 1.46, "C8–C15": 1.46, "C13–C15": 1.48}, "bader_charge_e": -1.25, "bader_charges_e": {"C1": -0.22, "C5": 0.07, "C8": -0.17, "C9": -0.27, "C11": -0.21, "C13": -0.23, "C15": -0.23}, "work_function_eV": {"clean": 4.84, "with_it": 4.08}, "d_band_centre_of_the_bonded_atoms_when_clean_eV": -0.21, "largest_move_of_a_slab_atom_Å": 0.15, "wavenumbers_cm-1": "1029i 86 133 138 210 226 241 273 311 334 412 491 533 561 627 662 732 754 764 803 829 856 882 924 935 967 1002 1018 1094 1118 1155 1187 1229 1257 1267 1308 1350 1382 1405 1590 2838 2850 2884 2902 2989 3066 3073 3084", "structure_Å": "C1 0.00 0.00 2.51; H2 -1.10 -0.12 2.53; H3 0.96 0.60 1.44; H4 0.23 0.88 3.13; C5 0.73 -1.24 3.00; H6 0.52 -1.38 4.08; H7 1.83 -1.09 2.91; C8 0.36 -2.50 2.25; C9 -1.01 -2.95 2.02; H10 -1.87 -2.29 2.29; C11 -1.11 -4.40 2.21; H12 -1.89 -4.87 2.81; C13 0.27 -4.89 2.19; H14 0.56 -5.83 2.65; C15 1.17 -3.71 2.19; H16 2.17 -3.75 2.61; Mo(s) -0.27 0.24 0.14; Mo(s) 2.46 0.20 -0.02; Mo(s) 0.59 -2.41 0.08; Mo(s) -2.18 -2.32 0.00; Mo(s) -1.18 -4.97 0.08; Mo(s) 1.54 -4.97 0.10"}}, "run_times": ["a search for a fragment's poses with the learned potential PET-MAD (80 atoms): 441 s on 16 vCPUs (AMD EPYC).", "a search for a step's saddles with the learned potential PET-MAD (80 atoms): 765 s on 16 vCPUs (AMD EPYC).", "rev-vdW-DF2 search for a saddle and its ends in our DFT code, with the learned potential PET-MAD choosing the steps (80 atoms): 873 s on 16 vCPUs (AMD EPYC).", "rev-vdW-DF2 relaxation of a slab in our DFT code (64 atoms): 29 s on 16 vCPUs (AMD EPYC).", "rev-vdW-DF2 single point on a slab in our DFT code, with a search for lower electronic states, 3 runs (64 to 80 atoms): 20 to 343 s each on 16 vCPUs (AMD EPYC).", "r²SCAN+rVV10 single point on a slab in our DFT code, with a search for lower electronic states, 2 runs (64 to 80 atoms): 166 to 581 s each on 16 vCPUs (AMD EPYC, Intel Xeon).", "optB88-vdW single point on a slab in our DFT code, with a search for lower electronic states, 2 runs (64 to 80 atoms): 41 to 176 s each on 16 vCPUs (AMD EPYC, Intel Xeon).", "RPBE single point on a slab in our DFT code, with a search for lower electronic states, 2 runs (64 to 80 atoms): 45 s each on 16 vCPUs (AMD EPYC).", "searches for saddles and their ends with a learned potential, and not DFT (80 atoms): 31 s on one shared H100.", "rev-vdW-DF2 force constants of an adsorbate by finite differences in our DFT code, 3 runs (80 atoms): 439 to 581 s each on 16 vCPUs (AMD EPYC)."]}